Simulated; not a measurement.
{"formula": "NiIrTeO6", "space_group": "P-31c", "property": "plasma frequency and Fermi velocity", "method": {"name": "r²SCAN+U (U = 2.4 eV on Ni)", "program": "The DFT code and BoltzTraP2 26.3.1", "known_error": "In our tests on 28 metals, its plasma frequencies missed the measured ones by 13% in the median and were mostly too high, most of all in the magnets Fe and FeSn, at 1.7 and 2.6 times the measured."}, "notes": ["BoltzTraP2 interpolated the bands from 606 irreducible k-points. The sums over the Fermi surface are at 300 K, without spin–orbit coupling. The plasma frequency is Drude's, unscreened. All electrons are taken to have one mean free path λ, which isn't calculated. Correlations that make electrons heavier are left out.", "These figures depend on the U, and this method can leave a real Mott insulator metallic.", "These are the figures of the magnetic order that is given, and can change much with that order.", "The remaining notes are on the crystal's structure and ground state.", "The magnetic orders were compared without spin–orbit coupling, which is strong on Ir, and can change which is lowest.", "r²SCAN+U can choose the wrong magnetic order, or give one to a crystal that really has none."], "caution": "The crystal's structure or ground state is in some doubt; see the notes after the results.", "structure": {"cell": {"a": 5.147, "c": 8.687}, "sites": [["Ni", "2b", 0, 0, 0], ["Ir", "2c", "1/3", "2/3", 0.25], ["Te", "2d", "2/3", "1/3", 0.25], ["O", "12i", 0.0052, 0.349, 0.6311]], "relaxed_in": "r²SCAN+U (U = 2.4 eV on Ni)", "starting_structure": "a calculated one from the Alexandria database"}, "values": {"plasma_frequency_eV": 1.26, "rms_fermi_velocity_1e5_m_per_s": 1.44, "resistivity_times_mean_free_path_1e-16_ohm_m2": 49.4, "lowest_plasma_frequency_eV": 0.6, "highest_plasma_frequency_eV": 1.48, "resistivity_times_mean_free_path_along_best_axis_1e-16_ohm_m2": 37.0, "resistivity_times_mean_free_path_along_worst_axis_1e-16_ohm_m2": 150, "spin_polarisation_of_current_percent": -100}, "ground_state": {"method": "r²SCAN+U", "program": "dft", "energy_above_hull_meV_per_atom": 91, "magnetic_order": "ferrimagnetic", "kind_of_order_is_decided_in_this_method": false}, "notes_on_the_results": {"notes": ["The plasma frequency is 1.48 eV in the ab plane and 0.60 along c, with a root mean square of 1.26.", "The resistivity times λ is 37.0 × 10⁻¹⁶ Ω m² in the ab plane and 150 along c, with a harmonic mean of 49.4.", "The mean plasma frequency is 0.01 eV for the majority spin and 1.26 eV for the minority spin, which add in squares. In these sums the two spins have 0.00 and 0.32 states per eV and atom. With one relaxation time, the current's spin polarisation is 100%, in favour of the minority spin.", "The remaining notes are on the crystal's structure and ground state.", "The magnetic order is undecided, since the lowest states are too close to rank with confidence.", "The Ir ions lie on a symmetry axis and, by a rough count from the net moment, may have their d level partly filled. Uniform strains that split it led to no clearly lower state, but no run started from a Jahn–Teller distortion that alternates from ion to ion. So r²SCAN+U could have missed a gap that needs such a distortion, or an order of the orbitals or charges.", "The crystal comes out as a metal with its U, which suits insulators: a U favours moments, and an order of charges or orbitals that would open a gap can be missed.", "Spin–orbit coupling takes the ground state's density of states at the Fermi level from 0.31 to 0.41 per eV per atom."]}, "run_times": {"this_property": ["r²SCAN+U single point with band energies, 6 runs (18 atoms, 600 k-points, spin-polarised): from 32 s (bands at 88 k-points) to 76 s (bands at 320 k-points) on 16 vCPUs (AMD EPYC), summing to 5.2 min.", "BoltzTraP2, band interpolation and Boltzmann transport, 3 runs (18 atoms, 9 bands): from 3 s (88 irreducible k-points) to 4 s (606 irreducible k-points) on 4 vCPUs (Intel Xeon), summing to 11 s.", "Together these used 84 vCPU-minutes."]}}